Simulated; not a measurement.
{"formula": "MgZrPt", "space_group": "Pnma", "property": "optical response and colour of a metal", "method": {"name": "r²SCAN", "program": "dft", "known_error": "In our tests on 21 metals, its reflectance near 633 nm missed the measured one by 4 percentage points in the median, but by 19 to 28 in copper, TiN and AuAl₂, and in an earlier test by 38 in VN."}, "notes": ["The spectrum is that of independent particles, without local fields or spin–orbit coupling. The free electrons' damping isn't calculated, but taken as 0.1 eV. The transitions between bands are smeared by 0.1 eV, and their lifetimes, which would smooth peaks and dips, are left out.", "A reflectance is a flat surface's at normal incidence, and the colour is that of its mirror reflection in daylight. They and ε are means over polarisations. The film is free-standing and has that mean ε, and the sunlight is AM1.5G. The sphere is far smaller than the wavelength, and a value for a range is a mean over photon energy.", "The lowest plasmon is taken as the first energy at which ε₁ rises through zero with an ε₂ under 2, or under 5 if that zero is sharp. The strongest peak of energy loss can lie far higher. Over 8 eV ε₁ often grazes zero, so the plasmon can be many eV wide, and another zero could have counted. Its energy hasn't been tested against measurement."], "caution": "The crystal's structure or ground state is in some doubt; see the notes after the results.", "structure": {"cell": {"a": 6.009, "b": 4.665, "c": 8.216}, "sites": [["Mg", "4c", 0.0153, 0.25, 0.215], ["Zr", "4c", 0.1875, 0.25, 0.5825], ["Pt", "4c", 0.2426, 0.25, 0.9153]], "relaxed_in": "r²SCAN", "starting_structure": "a guess, made by putting other elements into another crystal's structure, and relaxing or resizing it with learned potentials"}, "values": {"unscreened_plasma_energy_of_free_electrons_eV": 3.3, "least_unscreened_plasma_energy_over_polarisations_eV": 3.11, "polarisation_of_plasmon_and_onset": "along b", "lowest_plasmon_eV": 14.1, "interband_onset_eV": null, "reflectance_percent": {"450 nm": 45, "550 nm": 44, "633 nm": 47, "650 nm": 48}, "permittivity_at_633_nm": {"ε1": 0.34, "ε2": 14}, "interband_ε2": {"0.5 eV": 64, "0.75 eV": 45, "1 eV": 39, "1.25 eV": 21, "1.5 eV": 15, "2 eV": 14, "3 eV": 12, "5 eV": 9.2}, "colour_CIELAB": {"L*": 72, "a*": 2, "b*": -1, "C*": 3}, "sunlight_absorbed_by_an_opaque_piece_percent": 45, "daylight_through_a_10_nm_film_percent": 33, "width_of_hyperbolic_range_eV": 0.0, "absorption_of_a_small_sphere_in_water_um2_per_um3": {"400 to 700 nm": 18, "700 to 1350 nm": 6.9}, "mean_interband_ε2_from_800_to_2500_nm": 35}, "ground_state": {"method": "r²SCAN", "program": "dft", "energy_above_hull_meV_per_atom": 0, "magnetic_order": "none"}, "notes_on_the_results": {"notes": ["The free electrons' plasma energy is 3.30 eV (3.1 along a, 3.6 along b and 3.2 along c). The plasmon is given for light polarised along b, where the crystal conducts best. That polarisation's ε₁ first rises through zero at 1.99 eV, but with an ε₂ of 13 that is too damped to count as a plasmon. The lowest zero that is sharp, or has little loss, is the plasmon at 14.10 eV.", "Up to 8 eV, the mean ε₂ of the transitions between bands has a local peak of 13 at 5.7 eV. For light polarised along b, the ε₂ of the transitions between bands is already over 1 at 0.3 eV, the lowest energy that is looked at, so no onset is given. A clear window, in which it stays under 1 just above the plasmon, is looked for only where the plasmon lies under 5 eV.", "At 633 nm, by axis, ε is 1.7 + 20i along a, −0.14 + 13i along b and −0.50 + 8.9i along c. Depending on the polarisation, it reflects 53% along a, 47% along b and 41% along c, a contrast of 11 points by the unrounded values.", "Between 0.5 and 5 eV, a small sphere of it in water absorbs with its most prominent peak at 4.36 eV, where its cross-section for each volume is 45 μm² per μm³ and ε is 0.54 + 7.6i for the polarisation that absorbs most. The sphere's plasmon needs ε₁ near −3.5 and a small ε₂.", "From 2.76 eV to 3.56 eV, ε₁ is negative for one polarisation and positive for another, and that is the widest of several such stretches. But to count as hyperbolic it has to be larger in size than ε₂ in both, and no such range is 0.05 eV wide. Within that stretch it comes nearest at 3.01 eV, where ε is −1.6 + 12i along a, 1.5 + 11i along b and 1.2 + 13i along c.", "The remaining notes are on the crystal's structure and ground state.", "Learned potentials relaxed some other structures of this formula and put them higher, and DFT didn't calculate them, so one may still be lower."]}, "run_times": {"this_property": ["r²SCAN single point with independent-particle optics (12 atoms, 280 k-points, 140-point k-mesh for the optics, 189 bands, k·p interpolation between the k-points): 3.0 min on 4 vCPUs (Intel Xeon)."]}}